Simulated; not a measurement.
{"formula": "Eu3BiV4O16", "space_group": "C222", "property": "effective masses", "method": {"name": "r²SCAN without spin–orbit coupling or phonons, as the bare bands' conductivity masses, averaged over each edge's carriers at 300 K", "program": "The DFT code and BoltzTraP2 26.3.1"}, "notes": ["A carrier's mass is the harmonic mean over directions.", "The distance to the next band is the least at one k-point, among the states within 0.1 eV of the edge.", "A density-of-states mass is that of one band with both spins which would hold as many carriers.", "Spin–orbit coupling on its heavy atoms can change the masses markedly.", "The moments are held in their order, which a real crystal may have lost at 300 K. Another order, even of nearly the same energy, can halve or double a heavy mass.", "Values are capped at 50 mₑ. A heavier mass is only rough, and the interpolation's noise can make it far too light.", "The calculated cell is nearly 2 copies of a smaller one. That folds the bands, so the next band can be the same one, brought from another wavevector.", "The remaining notes are on the crystal's structure and ground state.", "r²SCAN puts Eu's filled 4f levels too high, which narrows the gap of a compound of divalent Eu or closes it, and its volume can be 5% too small. It also binds trivalent Eu too weakly, by about 0.6 eV for each Eu atom beyond its usual error, in our test against measurement.", "Beside the open 4f shell of trivalent Ce, Eu or Yb, the gap in r²SCAN usually opens at the 4f levels, and was 4 to 8 times too narrow in our tests on five oxides.", "r²SCAN can choose the wrong magnetic order, or give one to a crystal that really has none."], "caution": "Some of these results are doubtful; see the notes after them.", "structure": {"cell": {"a": 6.38, "b": 10.285, "c": 10.259}, "sites": [["Eu", "2a", 0, 0, 0], ["Eu", "4k", 0.25, 0.25, 0.2488], ["Bi", "2c", 0.5, 0, 0.5], ["V", "2b", 0, 0.5, 0], ["V", "2d", 0, 0, 0.5], ["V", "4k", 0.25, 0.25, 0.7519], ["O", "8l", 0.0788, 0.3396, 0.6606], ["O", "8l", 0.0783, 0.1598, 0.8422], ["O", "8l", 0.17, 0.0909, 0.4085], ["O", "8l", 0.171, 0.4093, 0.0904]], "relaxed_in": "r²SCAN", "starting_structure": "a guess, made by putting other elements into another crystal's structure, and relaxing or resizing it with learned potentials"}, "values": {"electron_mass_mₑ": 32, "electron_masses_by_direction_mₑ": {"along a": 13, "along b": "over 50", "along c": "over 50"}, "electron_density_of_states_mass_mₑ": 14, "effective_density_of_conduction_states_at_300_K_per_cm3": 1.3e+21, "distance_to_the_next_conduction_band_of_its_spin_eV": 0.0, "distance_to_the_conduction_bottom_of_the_other_spin_eV": 2.74, "hole_mass_mₑ": 4.7, "hole_masses_by_direction_mₑ": {"along a": 3.6, "along b": 5.1, "along c": 6.2}, "hole_density_of_states_mass_mₑ": 4.8, "effective_density_of_valence_states_at_300_K_per_cm3": 2.7e+20, "distance_to_the_next_valence_band_of_its_spin_eV": 0.04, "distance_to_the_valence_top_of_the_other_spin_eV": 0.11}, "ground_state": {"method": "r²SCAN", "program": "dft", "energy_above_hull_meV_per_atom": 0, "magnetic_order": "ferromagnetic", "kind_of_order_is_decided_in_this_method": false}, "notes_on_the_results": {"notes": ["Electrons: 12.8 mₑ along a, 97 along b and 160 along c, with a harmonic mean of 31.6. Their density-of-states mass, that of one band with both spins which would hold as many carriers as all their valleys do, is 13.6 mₑ. At the edge's own wavevector, the next band of its spin lies 0.05 eV higher. Among the states within 0.1 eV of the edge, that vertical distance falls to zero. The other spin's edge lies about 2.74 eV higher.", "The gap of these bands, 0.45 eV, is well under HSE06's, 2.99, so their edges may be other states than the real ones, or have other shapes.", "The remaining notes are on the crystal's structure and ground state.", "Its Eu has a moment of about 6 μB, which marks it as trivalent, or nearly so. The real trivalent ion has no moment in its ground state, since its orbital moment, which is left out here, cancels its spin. r²SCAN also puts its one empty majority-spin 4f level at or just above the Fermi level, which closes any real gap or makes it far too narrow.", "The magnetic order is undecided, since the lowest states are too close to rank with confidence.", "The gap depends on the order: in r²SCAN and on the same k-points, another state, with opposed spins and no net moment, has a gap that is 0.06 eV wider."], "on_the_method": {"known_error": "We have no test on magnets or on bands as narrow as its electrons' and holes', whose masses depend strongly on the functional, and whose real carriers often hop as small polarons."}}, "run_times": {"this_property": ["r²SCAN single point with band energies, 8 runs (24 atoms, 108 k-points, spin-polarised): from 63 s (bands at 2 k-points) to 3.7 min (bands at 212 k-points) on 16 vCPUs (Intel Xeon), summing to 18 min.", "BoltzTraP2, band interpolation and Boltzmann transport (24 atoms, 15 bands, 333 irreducible k-points): 7 s on 4 vCPUs (Intel Xeon).", "Together these used 4.8 vCPU-hours."]}}